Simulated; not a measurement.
{"formula": "Y2ZrPt9", "space_group": "P4/mmm", "property": "electric field gradients and quadrupole couplings", "method": {"name": "r²SCAN", "program": "dft", "known_error": "These runs use's own PAW data, which differ from the ground state's."}, "notes": ["The gradients are for atoms at rest. Vzz is the tensor's principal value of largest size. A coupling is the size of eQVzz/h, for the isotope's tabulated quadrupole moment Q (Stone, IAEA, INDC(NDS)-0833, 2021). A site's number counts its element's sites in the structure's order.", "Spin–orbit coupling is left out, which can move the gradients at and beside Pt. In our tests it moved some heavy elements' by next to nothing, and Bi's in Bi₂Se₃ by over half."], "caution": "Some of these results are doubtful; see the notes after them.", "values": {"sites": {"Y": {"Vzz_1e21_V_per_m2": 0.48, "asymmetry": 0.0}, "Zr": {"Vzz_1e21_V_per_m2": -1.24, "asymmetry": 0.0, "isotope": "91Zr", "quadrupole_coupling_size_MHz": 5.26, "highest_NQR_line_MHz": 1.58}, "Pt1": {"Vzz_1e21_V_per_m2": -7.16, "asymmetry": 0.0, "Vzz_axis": "along c"}, "Pt2": {"Vzz_1e21_V_per_m2": -9.96, "asymmetry": 0.01, "Vzz_axis": "at right angles to c"}, "Pt3": {"Vzz_1e21_V_per_m2": -10.4, "asymmetry": 0.0, "Vzz_axis": "along c"}, "Pt4": {"Vzz_1e21_V_per_m2": -8.87, "asymmetry": 0.02, "Vzz_axis": "at right angles to c"}}}, "structure": {"cell": {"a": 4.071, "c": 12.217}, "sites": [["Y", "2g", 0, 0, 0.3325], ["Zr", "1a", 0, 0, 0], ["Pt", "1c", 0.5, 0.5, 0], ["Pt", "2e", 0, 0.5, 0.5], ["Pt", "2h", 0.5, 0.5, 0.3296], ["Pt", "4i", 0, 0.5, 0.1595]], "relaxed_in": "r²SCAN", "starting_structure": "a calculated one from the Alexandria database"}, "ground_state": {"method": "r²SCAN", "program": "dft", "energy_above_hull_meV_per_atom": 0, "magnetic_order": "none"}, "notes_on_the_results": {"notes": ["At Pt1, a coarser mesh of k-points changes the gradient by 6%.", "At Pt4, a coarser mesh of k-points changes the gradient by 7%.", "By Löwdin's projections in the DFT code, Pt2's d orbitals hold 9.02 electrons, and dxy + dx²−y² − (dxz + dyz)/2 − dz² is +0.06, with z along the axis of Vzz; Pt3's d orbitals hold 9.03 electrons, and dxy + dx²−y² − (dxz + dyz)/2 − dz² is +0.06, with z along the axis of Vzz; Pt4's d orbitals hold 8.99 electrons, and dxy + dx²−y² − (dxz + dyz)/2 − dz² is +0.03, with z along the axis of Vzz. These counts move charge from anions to cations, so they compare only between sites with like neighbours, and to about 0.03 electron. A positive imbalance makes Vzz more positive, but uneven p orbitals, which aren't counted, often outweigh it.", "The gradient at Pt1, Pt2, Pt3 and Pt4 is what is left of large parts that cancel.", "At Y and Zr, a coarser mesh of k-points may change the gradient by up to a quarter, or by 0.04 × 10²¹ V/m² where it is small.", "We haven't compared a gradient at Pt1, Pt2, Pt3 and Pt4 with measurement, so the known error doesn't cover it."]}, "run_times": {"this_property": ["r²SCAN single point with electric field gradients (12 atoms, 968 k-points): 90 s on 4 vCPUs (Intel Xeon).", "r²SCAN single point with electric field gradients on a coarser k-mesh as a check (12 atoms, 432 k-points): 16 s on 4 vCPUs (AMD EPYC).", "r²SCAN single point (12 atoms, 432 k-points): 33 s on 4 vCPUs (AMD EPYC).", "Together these used 9.3 vCPU-minutes."]}}